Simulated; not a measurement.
{"formula": "Mn11Pd21", "space_group": "P4/mmm", "property": "surface energy and work function", "of": {"face": "(1 0 0)", "terminations": ["Mn2Pd6, with Mn4Pd4 at 1.99 Å beneath it as cut", "Mn4Pd4, with MnPd7 at 1.99 Å beneath it as cut"]}, "method": {"name": "r²SCAN on a slab", "program": "dft", "known_error": "In our r²SCAN tests on four faces of Fe and Ni, work functions were 0.25 to 1.0 eV too low, and Fe's mean surface energy matched measurement; other magnets' are untested."}, "notes": ["The slab was started in the crystal's magnetic order, and no other was tried at the face.", "The surface stress is rough: in our test on one face of a metal, it went from 0.8 to 1.9 N/m with the mesh and the thickness.", "The moments are sizes, for each element's outermost atoms, however deep those lie. Each is within a sphere whose radius is about 0.4 of its atom's shortest bond, so a change in that bond at the face changes the value by that alone.", "The slab's two sides differ, so its energy and stress are their means, and any pair of numbers is in the order of the terminations.", "The slab is bare and stoichiometric. A learned potential (PET-OMat) chose its cut and starting positions, from which r²SCAN relaxed it, with its middle held. A reconstruction may have been missed, and no other thickness was tried.", "The remaining notes are on the crystal's structure and ground state.", "r²SCAN can give a metal moments that are too large, or that the real one lacks, and can choose the wrong order.", "r²SCAN's large moments on Mn made several metals' volumes over 5% too large in our tests."], "structure": {"cell": {"a": 7.974, "c": 7.47}, "sites": [["Mn", "1a", 0, 0, 0], ["Mn", "2e", 0, 0.5, 0.5], ["Mn", "4j", 0.2572, 0.2572, 0], ["Mn", "4k", 0.2473, 0.2473, 0.5], ["Pd", "1b", 0, 0, 0.5], ["Pd", "1c", 0.5, 0.5, 0], ["Pd", "1d", 0.5, 0.5, 0.5], ["Pd", "2f", 0, 0.5, 0], ["Pd", "8s", 0.249, 0, 0.247], ["Pd", "8t", 0.2469, 0.5, 0.258]], "relaxed_in": "r²SCAN", "starting_structure": "a calculated one from the Materials Project", "slab": {"atoms": 64, "thickness_A": 15.9, "surface_cell": {"a": 7.47, "b": 7.97, "gamma": 90.0}}}, "values": {"mean_surface_energy_J_per_m2": 1.67, "work_function_eV": [4.54, 4.48], "mean_tensile_surface_stress_averaged_over_directions_N_per_m": 1.5, "outer_atoms_move_out_from_slab_middle_A": [{"Mn": 0.01, "Pd": -0.06}, {"Mn": -0.04, "Pd": -0.02}], "moment_within_spheres_of_topmost_atoms_μB": [{"Mn": 4.36}, {"Mn": 4.3}], "their_moment_within_spheres_in_the_crystal_μB": [{"Mn": 4.22}, {"Mn": 4.14}]}, "ground_state": {"method": "r²SCAN", "program": "dft", "energy_above_hull_meV_per_atom": 22, "magnetic_order": "ferrimagnetic"}, "notes_on_the_results": {"notes": ["The cut breaks 26.9 Mn–Pd (2.67 to 2.82 Å), 20.1 Pd–Pd (2.74 to 2.81 Å) and 6.7 Mn–Mn (2.82 to 2.90 Å) bonds per nm², for the two new faces together.", "Another cut of this face gives 1.65 J/m², as the mean of its two sides."]}, "run_times": {"this_property": ["The learned potential PET-OMat, first guess at the structure, which DFT may not use (32 atoms): 10 s on 4 vCPUs (Intel Xeon).", "The learned potential PET-OMat, screening and relaxations of candidate slabs, 3 runs (at most 96 atoms): from 49 s (1 face) to 1.7 min (7 faces) on 16 vCPUs, summing to 3.4 min.", "r²SCAN relaxation in a fixed cell, 3 runs (spin-polarised, cell with vacuum, 4 steps): from 1.9 min (64 atoms, 25 k-points) to 6.4 min (96 atoms, 16 k-points) on 16 vCPUs (AMD EPYC), summing to 11 min.", "r²SCAN single point, 3 runs (spin-polarised): from 2.9 min (64 atoms, 56 k-points, cell with vacuum) to 10 min (96 atoms, 25 k-points, cell with vacuum) on 16 vCPUs (AMD EPYC), summing to 16 min.", "r²SCAN single point, 2 runs (32 atoms, spin-polarised): 5.8 min (441 k-points) and 10 min (504 k-points) on 4 vCPUs (Intel Xeon Platinum 8488C).", "r²SCAN single point (64 atoms, 49 k-points, spin-polarised, cell with vacuum): 7 s on one H100 GPU.", "r²SCAN relaxation in a fixed cell (64 atoms, 25 k-points, spin-polarised, cell with vacuum, 4 steps): 3.5 min on 16 vCPUs (AMD EPYC).", "r²SCAN single point (64 atoms, 56 k-points, spin-polarised, cell with vacuum): 3.4 min on 16 vCPUs (AMD EPYC).", "Together these used 11 vCPU-hours and 7 s of an H100.", "These runs were for 4 cuts of its faces together."]}}